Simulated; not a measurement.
{"title": "Infrared bands before and after a step. Ligand exchange on a hydrogen-ended face, on diamond(111), with one H on each top C atom: MoO₂Cl₂ binds at C–H and loses Cl as HCl", "sort": "ligand exchange on a hydrogen-ended face", "process": "Steps of this sort occur in a precursor's half-cycle of atomic layer deposition. These molecules and this surface are one of many combinations that were calculated for comparison, and need not be a working process.", "equation": "C–H* + MoO₂Cl₂ → C–MoO₂Cl* + HCl", "notation": "A star marks what is bound to the surface.", "surface": "diamond(111), with one H on each top C atom", "molecules": ["MoO₂Cl₂, dichlorodioxomolybdenum", "HCl, hydrogen chloride"], "series": [{"series": "on several surfaces: MoO₂Cl₂ binds at X–H and loses Cl as HCl", "what_changes": "the surface", "here": "diamond(111), with one H on each top C atom"}], "method": {"structures": "The slab was cut from the bulk crystal, with 3 bilayers and an H-capped back. The lowest bilayer and its H are held. The cell has r²SCAN+rVV10's own lattice constants. A learned potential (or in a few steps a rule) proposed the step's product, and r²SCAN+rVV10 in our DFT code relaxed it and the surface before the step. Lower forms may exist. The periodic cell is 10.06 by 10.06 Å at 120°, with about 10 Å of vacuum along z. For this record each method relaxed all but the 48 held atoms again, in that same cell, by our quasi-Newton optimiser on VASP's forces, to 0.015 eV/Å unless a doubt says otherwise.", "dft": "Plane-wave PAW DFT in VASP 6.6.1, with a cutoff of 520 eV, a 2×2 mesh of k-points shifted from Γ by 0.5 and 0.5 of a step, Gaussian smearing of 0.01 eV, a dipole correction, and no spin unless a note says so. A value is r²SCAN+rVV10's unless it names another method.", "vibrations": "Each method's force constants are from central differences of its forces, at ±0.03 Å, or ±0.015 Å for an H on C, N, O, F or another H. Only the atoms whose positions are listed move: the added and the reacting groups, some other groups whose bond to H the step stretches, shortens or turns, and some of the atoms that hold them. The others are held in place, and atoms that a translation of the slab relates share their constants.", "bands": "A band gathers nearby modes with one assignment, and gives their summed intensity and their mean wavenumber, weighted by the intensities of r²SCAN+rVV10's modes. Another method's modes, and those with every moving H replaced by D, are matched by overlap, and left out where that is poor. Modes under 300 cm⁻¹ aren't given, nor the slab's own, nor most that are dark because like groups move out of phase. A band's coupling is the kinetic energy that the held neighbours would have as free masses, as a share of its own. It's stated from 4%, where the band is less sure, and the band is left out from 8%, or from 30% for a ligand's own motion. Some that are given still lie among the slab's own phonons, and would mix with them.", "assignments": "Our code makes the assignments, by each bond's share of the potential energy and the bends' kinetic energies. Shares are rough for bends, and for bonds in a ring or a bridge, so a name with a share under half is unsure too. “On” lists a group's bonded neighbours, and a dash says nothing of a bond's order. Symmetric and antisymmetric compare a bridge's bonds to like atoms, and otherwise the like bonds of the atom that is named first. A skeletal bend changes the directions of the named atom's bonds to heavy atoms. Its share is scaled down above 1100 cm⁻¹, where such motion is mostly recoil. A force constant is the Cartesian one between the bond's two atoms, along the bond, and not a valence one.", "intensities": "An intensity is the usual double-harmonic one, per mole of cells, for only the named directions of the field. The normal one is from the slope of the whole cell's dipole, so it includes the slab's screening, and is that for a field in the vacuum. That slope is found from the forces in fields of ±0.1 V/Å. The in-plane one sums both directions, from PBEsol's Born charges by perturbation theory, with no dipole correction. These are rough on so few k-points, and what their sum misses zero by is taken off the slab's own heavy atoms. ", "anharmonicity": "“With anharmonicity” is an estimate for stretches of H, which takes each bond as a Morse oscillator whose exponent is from DFT's forces at ±0.06 Å, with one exponent for all of a carbon's H. It's rough for hydrogen-bonded groups."}, "known_errors": ["Against 31 measured bands of groups on semiconductors, r²SCAN+rVV10's wavenumbers (with anharmonicity for stretches of H, and otherwise harmonic) are a median 0.6% off, or 12 cm⁻¹, with 12 too high. 30 are within 6%, and the worst is 7% off. Of 23 differences of 20 cm⁻¹ or more between like bands, 23 have the right sign, and their median error is 30%. That passed our marks, which were a median of 2.5%, nine in ten within 6%, four signs in five, and differences to 50%.", "Intensities weren't checked on surfaces. In 21 measured bands of 8 small gases, r²SCAN+rVV10's are a median 18% off, and lie between 0.7 and 1.6 times the measured ones, which are themselves unsure by 10 to 20%.", "On 10 structures, letting one more shell of atoms move moved the bands above 1200 cm⁻¹ by a median of under 0.1% (at most 0.9%), and moved or split the lower ones by a median 0.7% (at most 7.4%). The former's intensities of over 10 km/mol changed by a median of under 1% (at most 87%).", "On 10 structures, a cutoff of 800 eV with finer grids (or on a metal a finer k-mesh and semicore shells) moved the bands above 1200 cm⁻¹ by a median 0.4% (at most 0.9%), and moved or split the lower ones by a median 0.2% (at most 2.1%). The former's intensities of over 10 km/mol changed by a median 3% (at most 25%).", "Wavenumbers are unscaled, and are for this one structure at rest, with its periodic images moving in phase. Overtones, Fermi resonances, line widths, temperature, other conformers and sites, and coupling to groups that are held are all left out."], "before_the_step": {"moving_atoms": "C₅H₅", "modes_given": "15 of 30", "bands": [{"assignment": "C–H stretch of CH on three C", "at": "C83 C90 C91 C94 C95", "modes": 5, "harmonic_per_cm": {"r²SCAN+rVV10": 2930, "rev-vdW-DF2": 2848, "PBEsol": 2866}, "range_per_cm": [2915, 2930], "with_anharmonicity_per_cm": 2794, "harmonic_with_D_per_cm": 2154, "normal_intensity_km_per_mol": {"r²SCAN+rVV10": 73, "rev-vdW-DF2": 65, "PBEsol": 64}, "in_plane_intensity_km_per_mol": {"PBEsol": 0.0}, "bond_Å": {"r²SCAN+rVV10": 1.106, "rev-vdW-DF2": 1.115, "PBEsol": 1.116}, "force_constant_eV_per_Å2": 26.5}, {"assignment": "bend of CH on three C", "at": "C83 C90 C91 C94 C95", "mixed_with": "motion of the slab's own bonds (7%)", "modes": 10, "harmonic_per_cm": {"r²SCAN+rVV10": 1251, "rev-vdW-DF2": 1218, "PBEsol": 1196}, "range_per_cm": [1244, 1293], "harmonic_with_D_per_cm": 1038, "normal_intensity_km_per_mol": {"r²SCAN+rVV10": 0.0, "rev-vdW-DF2": 0.0, "PBEsol": 0.0}}], "agreement": "rev-vdW-DF2's wavenumbers lie a mean 2.7% below r²SCAN+rVV10's. PBEsol's wavenumbers lie a mean 3.3% below r²SCAN+rVV10's.", "positions_Å": "C83 3.77 0.73 10.45; C90 0.00 -1.45 10.45; C91 -1.26 0.73 10.45; C94 2.52 -1.45 10.45; C95 1.26 0.73 10.45; H115 3.77 0.73 11.56; H122 0.00 -1.45 11.56; H123 -1.26 0.73 11.56; H126 2.52 -1.45 11.56; H127 1.26 0.73 11.56"}, "after_the_step": {"moving_atoms": "MoC₅H₄O₂Cl", "modes_given": "16 of 39", "bands": [{"assignment": "C–H stretch of CH on three C", "at": "C83 C90 C91 C94", "modes": 4, "harmonic_per_cm": {"r²SCAN+rVV10": 3010, "rev-vdW-DF2": 2926, "PBEsol": 2927}, "range_per_cm": [2997, 3020], "with_anharmonicity_per_cm": 2880, "harmonic_with_D_per_cm": 2212, "normal_intensity_km_per_mol": {"r²SCAN+rVV10": 7.4, "rev-vdW-DF2": 6.9, "PBEsol": 5.7}, "in_plane_intensity_km_per_mol": {"PBEsol": 9.2}, "bond_Å": {"r²SCAN+rVV10": 1.098, "rev-vdW-DF2": 1.108, "PBEsol": 1.11}, "force_constant_eV_per_Å2": 28.1}, {"assignment": "bend of CH on three C", "at": "C83 C90 C91 C94", "mixed_with": "motion of the slab's own bonds (6%)", "modes": 8, "harmonic_per_cm": {"r²SCAN+rVV10": 1293, "rev-vdW-DF2": 1259, "PBEsol": 1236}, "range_per_cm": [1250, 1316], "harmonic_with_D_per_cm": 1085}, {"assignment": "symmetric Mo–O stretch of O on Mo", "at": "O130 O131", "modes": 1, "harmonic_per_cm": {"r²SCAN+rVV10": 1017, "rev-vdW-DF2": 984, "PBEsol": 1001}, "harmonic_with_D_per_cm": 1017, "bond_Å": {"r²SCAN+rVV10": 1.684, "rev-vdW-DF2": 1.695, "PBEsol": 1.687}, "force_constant_eV_per_Å2": 49.3}, {"assignment": "antisymmetric Mo–O stretch of O on Mo", "at": "O130 O131", "modes": 1, "harmonic_per_cm": {"r²SCAN+rVV10": 977, "rev-vdW-DF2": 950, "PBEsol": 965}, "harmonic_with_D_per_cm": 977, "normal_intensity_km_per_mol": {"r²SCAN+rVV10": 0.0, "rev-vdW-DF2": 0.0, "PBEsol": 0.0}, "bond_Å": {"r²SCAN+rVV10": 1.684, "rev-vdW-DF2": 1.695, "PBEsol": 1.687}, "force_constant_eV_per_Å2": 49.3}, {"assignment": "Mo–Cl stretch of Cl on Mo", "at": "Cl132", "share_percent": 75, "mixed_with": "skeletal bend at Mo on C, Cl and two O (25%)", "modes": 1, "harmonic_per_cm": {"r²SCAN+rVV10": 417, "rev-vdW-DF2": 407, "PBEsol": 415}, "harmonic_with_D_per_cm": 417, "bond_Å": {"r²SCAN+rVV10": 2.286, "rev-vdW-DF2": 2.289, "PBEsol": 2.274}, "force_constant_eV_per_Å2": 14.2}, {"assignment": "skeletal bend at Mo on C, Cl and two O", "at": "Mo129", "mixed_with": "Mo–Cl stretch of Cl on Mo (18%)", "coupling_percent": 4, "modes": 1, "harmonic_per_cm": {"r²SCAN+rVV10": 355, "rev-vdW-DF2": 342, "PBEsol": 347}, "harmonic_with_D_per_cm": 355, "in_plane_intensity_km_per_mol": {"PBEsol": 0.3}}], "agreement": "rev-vdW-DF2's wavenumbers lie a mean 2.9% below r²SCAN+rVV10's, and it agrees on the order of 2 of 2 pairs of bands 20 to 200 cm⁻¹ apart. PBEsol's wavenumbers lie a mean 2.1% below r²SCAN+rVV10's, and it agrees on the order of 2 of 2 pairs of bands 20 to 200 cm⁻¹ apart.", "positions_Å": "C83 3.79 0.73 10.45; C90 -0.01 -1.46 10.46; C91 -1.27 0.73 10.45; C94 2.52 -1.46 10.46; C95 1.26 0.73 10.50; H115 3.83 0.73 11.54; H122 -0.03 -1.49 11.56; H123 -1.32 0.72 11.54; H126 2.55 -1.49 11.56; Mo129 1.26 0.95 12.74; O130 -0.09 0.09 13.27; O131 2.61 0.09 13.27; Cl132 1.26 2.94 13.86"}, "difference_spectrum": {"about": "r²SCAN+rVV10's harmonic spectrum of the moving groups alone, after the step less before, for a field along the normal, with Gaussian lines 20 cm⁻¹ wide at half height. These are its largest peaks above 1080 cm⁻¹ that come from the bands given, each as the km/mol of one line of the same height. A band that only shifts makes a loss beside a gain, though one of the two can be too low or too weak to be listed. Gases aren't included. Nor are any groups that were held, whose intensities can change by as much or more, as an adsorbate screens or turns them.", "peaks": [{"per_cm": 3002, "gain": 4.5, "mostly": "C–H stretch of CH on three C"}, {"per_cm": 2930, "mostly": "C–H stretch of CH on three C"}, {"per_cm": 1316, "mostly": "bend of CH on three C"}], "held_groups": "By PBEsol's forces in fields of ±0.1 V/Å, and with each bond as a local mode, the held bonds' stretches' summed normal intensity goes from 140 to 74 km/mol for 11 C–H."}, "run_times": ["r²SCAN+rVV10 relaxation in VASP, after a rough warm-up in PBEsol, 2 runs (128 to 131 atoms): 728 to 738 s each on 32 vCPUs (AMD EPYC, Intel Xeon).", "r²SCAN+rVV10 force constants and dipole derivatives by finite differences in VASP, after a rough warm-up in PBEsol, 5 runs (128 to 131 atoms): 2,571 to 6,791 s each on 32 vCPUs (AMD EPYC, Intel Xeon).", "r²SCAN+rVV10 forces in two fields along the normal in VASP, after a rough warm-up in PBEsol, 2 runs (128 to 131 atoms): 583 to 1,016 s each on 32 vCPUs (AMD EPYC, Intel Xeon).", "rev-vdW-DF2 relaxation in VASP, after a rough warm-up in PBEsol, 2 runs (128 to 131 atoms): 688 to 1,144 s each on 16 vCPUs (AMD EPYC).", "rev-vdW-DF2 force constants and dipole derivatives by finite differences in VASP, after a rough warm-up in PBEsol, 3 runs (128 to 131 atoms): 2,037 to 8,704 s each on 16 vCPUs (AMD EPYC, Intel Xeon).", "rev-vdW-DF2 forces in two fields along the normal in VASP, after a rough warm-up in PBEsol, 2 runs (128 to 131 atoms): 566 to 784 s each on 16 vCPUs (AMD EPYC, Intel Xeon).", "PBEsol relaxation in VASP, after a rough warm-up in PBEsol, 2 runs (128 to 131 atoms): 363 to 861 s each on 16 vCPUs (AMD EPYC, Intel Xeon).", "PBEsol force constants and dipole derivatives by finite differences in VASP, after a rough warm-up in PBEsol, 3 runs (128 to 131 atoms): 1,456 to 8,296 s each on 16 vCPUs (AMD EPYC).", "PBEsol Born charges by perturbation theory in VASP, after a rough warm-up in PBEsol, 2 runs (128 to 131 atoms): 1,816 to 2,106 s each on 16 vCPUs (AMD EPYC).", "PBEsol forces in two fields along the normal in VASP, after a rough warm-up in PBEsol, 2 runs (128 to 131 atoms): 400 to 516 s each on 16 vCPUs (Intel Xeon)."]}